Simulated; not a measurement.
{"formula": "Ca3Ag2Ga7", "space_group": "R-3m", "property": "optical response and colour of a metal", "method": {"name": "r²SCAN", "program": "dft", "known_error": "In our tests on 21 metals, its reflectance near 633 nm missed the measured one by 4 percentage points in the median, but by 19 to 28 in copper, TiN and AuAl₂, and in an earlier test by 38 in VN."}, "notes": ["The spectrum is that of independent particles, without local fields or spin–orbit coupling. The free electrons' damping isn't calculated, but taken as 0.1 eV. The transitions between bands are smeared by 0.1 eV, and their lifetimes, which would smooth peaks and dips, are left out.", "A reflectance is a flat surface's at normal incidence, and the colour is that of its mirror reflection in daylight. They and ε are means over polarisations. The film is free-standing and has that mean ε, and the sunlight is AM1.5G. The sphere is far smaller than the wavelength, and a value for a range is a mean over photon energy.", "The lowest plasmon is taken as the first energy at which ε₁ rises through zero with an ε₂ under 2, or under 5 if that zero is sharp. The strongest peak of energy loss can lie far higher. Over 8 eV ε₁ often grazes zero, so the plasmon can be many eV wide, and another zero could have counted. Its energy hasn't been tested against measurement."], "values": {"unscreened_plasma_energy_of_free_electrons_eV": 5.55, "least_unscreened_plasma_energy_over_polarisations_eV": 4.26, "polarisation_of_plasmon_and_onset": "across c", "lowest_plasmon_eV": 12.72, "interband_onset_eV": null, "reflectance_percent": {"450 nm": 60, "550 nm": 63, "633 nm": 65, "650 nm": 66}, "permittivity_at_633_nm": {"ε1": -10, "ε2": 19}, "interband_ε2": {"0.5 eV": 85, "0.75 eV": 54, "1 eV": 42, "1.25 eV": 33, "1.5 eV": 25, "2 eV": 18, "3 eV": 12, "5 eV": 5.4}, "plasmonic_quality_−ε1/ε2_at_633_nm": 0.56, "colour_CIELAB": {"L*": 84, "a*": 0, "b*": 2, "C*": 2}, "sunlight_absorbed_by_an_opaque_piece_percent": 30, "daylight_through_a_10_nm_film_percent": 23, "width_of_hyperbolic_range_eV": 0.0, "absorption_of_a_small_sphere_in_water_um2_per_um3": {"400 to 700 nm": 16, "700 to 1350 nm": 3.7}, "mean_interband_ε2_from_800_to_2500_nm": 44}, "structure": {"cell": {"a": 5.553, "c": 26.549}, "sites": [["Ca", "3a", 0, 0, 0], ["Ca", "6c", 0, 0, 0.1424], ["Ag", "6c", 0, 0, 0.3371], ["Ga", "3b", 0, 0, 0.5], ["Ga", "18h", 0.1614, 0.8386, 0.2498]], "relaxed_in": "r²SCAN", "starting_structure": "a calculated one from the Alexandria database"}, "ground_state": {"method": "r²SCAN", "program": "dft", "energy_above_hull_meV_per_atom": 79, "magnetic_order": "none"}, "notes_on_the_results": {"notes": ["The free electrons' plasma energy is 5.55 eV (6.1 across c and 4.3 along c). The plasmon is given for light polarised across c, where the crystal conducts best. With the transitions between bands, the lowest plasmon lies at 12.72 eV, where that polarisation's ε₁ rises through zero and ε₂, with the free electrons' part, is 0.40.", "For light polarised across c, the ε₂ of the transitions between bands is already over 1 at 0.3 eV, the lowest energy that is looked at, so no onset is given. A clear window, in which it stays under 1 just above the plasmon, is looked for only where the plasmon lies under 5 eV.", "The absorption of a small sphere of it in water has no strong, clear peak between 0.5 and 5 eV, but rises to 96 μm² per μm³ by 5 eV. The sphere's plasmon needs ε₁ near −3.5 and a small ε₂."]}, "run_times": {"this_property": ["r²SCAN single point with independent-particle optics (12 atoms, 256 k-points, 166 bands, k·p interpolation between the k-points): 79 s on 4 vCPUs (AMD EPYC)."]}}